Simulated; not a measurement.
{"formula": "PbZrO3", "space_group": "Pbam", "property": "a dopant's or impurity's charge states, levels and formation energy", "of": {"defect": "interstitial Co"}, "series": ["Guests between the atoms in PbZrO3 (Pbam)", "Co between the atoms in different crystals"], "results": {"r²SCAN": {"method": {"name": "r²SCAN supercell at one k-point, searched from several starting structures in PBEsol, corrected for its size, and set against HSE06's band edges, with the energies of the states that are stable or nearly so from a larger supercell of 160 atoms", "program": "VASP 6.6.1 for the supercells and the alignment of the band edges, and our DFT code for the host's permittivities, gap in HSE06 and competing phases, with our own scripts for the search, the relaxations and the size correction", "known_error": "As it's run here, against 10 measured levels of interstitials (all in Si or Ge), this method was 0.08 eV off on average, or 7% of the gap (18% at worst), where guessing mid-gap is 27% off. Any that it didn't find in the gap (2) count as at its edge. That passed our mark. The tests of the method as it's run here weren't blind: the calculation, and our rules for which values count, were refined after results on those cases had been seen, though nothing was fitted to them. Formation energies were checked only for 8 interstitial 3d metals in Si, and were 0.43 eV (16%) from measured ones on average, and mostly too low.", "formation_energies": "They are VASP's, all lowered by 0.10 eV, which is our DFT code's difference from it on single points at a charge of +2, each with its own elements. That is because VASP's PAW files here are lighter. At a charge of +5 the shifted energy still lies about 0.13 eV above our DFT code's."}, "values": {"host_band_gap_in_HSE06_eV": 3.85, "stable_charges": [5, 4, 3, 2, 1, 0, -1, -3], "further_charges_may_be_stable": true, "transition_levels": [{"charges": "+5/+4", "above_valence_band_eV": 0.47, "below_conduction_band_eV": 3.38}, {"charges": "+4/+3", "above_valence_band_eV": 0.53, "below_conduction_band_eV": 3.33}, {"charges": "+3/+2", "above_valence_band_eV": 1.37, "below_conduction_band_eV": 2.48}, {"charges": "+2/+1", "above_valence_band_eV": 2.21, "below_conduction_band_eV": 1.64}, {"charges": "+1/0", "above_valence_band_eV": 3.02, "below_conduction_band_eV": 0.83}, {"charges": "0/-1", "above_valence_band_eV": 3.21, "below_conduction_band_eV": 0.64}, {"charges": "-1/-3", "above_valence_band_eV": 3.62, "below_conduction_band_eV": 0.23}], "formation_energy_with_fermi_level_at_valence_band_top_eV": {"+5": -5.15, "+4": -4.68, "+3": -4.15, "+2": -2.78, "+1": -0.56, "0": 2.46, "-1": 5.67, "-2": 9.53, "-3": 12.92}, "formation_energy_with_fermi_level_in_mid_gap_eV": 1.08, "growth_for_these_energies": {"favours_the_defect": "most", "chemical_potentials_from_elements_at_0_K_eV": {"Co": 0.0}, "in_equilibrium_with": ["elemental Co"]}, "unpaired_electrons": {"+5": 2, "+4": null, "+3": 2, "+2": 1, "+1": 2, "0": 1, "-1": 0, "-3": 0}, "capture_of_a_carrier": {"charge_before": 1, "captures": "hole", "zero_phonon_line_eV": 2.21, "relaxation_energy_eV": 1.26, "mean_phonon_energy_meV": null, "huang_rhys_factor": null, "classical_barrier_to_nonradiative_capture_eV": null, "emission_peak_if_radiative_eV": 0.96, "emission_width_at_300_K_eV": 0.68}}, "bader_charges": {"method": "Bader's partition of r²SCAN's density in our DFT code, on VASP's structures and spins, in units of e. They are usually much smaller than formal charges.", "by_the_cell's_charge": {"+5": {"guest": 1.36, "nearest_neighbours": [{"element": "O", "count": 4, "mean_charge": -1.17, "in_the_perfect_crystal": -1.35}]}, "+4": {"guest": 1.25, "nearest_neighbours": [{"element": "O", "count": 4, "mean_charge": -1.23, "in_the_perfect_crystal": -1.35}]}, "+3": {"guest": 1.29, "nearest_neighbours": [{"element": "O", "count": 4, "mean_charge": -1.25, "in_the_perfect_crystal": -1.35}]}, "+2": {"guest": 1.0, "nearest_neighbours": [{"element": "O", "count": 4, "mean_charge": -1.3, "in_the_perfect_crystal": -1.35}]}, "+1": {"guest": 0.69, "nearest_neighbours": [{"element": "O", "count": 4, "mean_charge": -1.34, "in_the_perfect_crystal": -1.35}]}, "0": {"guest": 0.42, "nearest_neighbours": [{"element": "O", "count": 3, "mean_charge": -1.33, "in_the_perfect_crystal": -1.35}]}, "−1": {"guest": 0.08, "nearest_neighbours": [{"element": "O", "count": 3, "mean_charge": -1.32, "in_the_perfect_crystal": -1.35}]}, "−3": {"guest": -0.33, "nearest_neighbours": [{"element": "O", "count": 2, "mean_charge": -1.3, "in_the_perfect_crystal": -1.35}]}}}, "second_code": {"method": "Our DFT code repeated the stable states in r²SCAN as single points on VASP's structures and spins, with its own PAW files and its own energies of the elements. It then searched each for a lower electronic state, with the spin free and the atoms held. The structures, the band edges, any change in a larger supercell and any hydrogen-like estimate are taken from the first calculation, so those aren't checked.", "levels_above_valence_band": {"(+5/+4)": {"VASP_eV": 0.47, "dft_eV": 0.52, "difference_as_percent_of_the_gap": 1.2}, "(+4/+3)": {"VASP_eV": 0.53, "dft_eV": 0.52, "difference_as_percent_of_the_gap": -0.2}, "(+3/+2)": {"VASP_eV": 1.37, "dft_eV": 1.47, "difference_as_percent_of_the_gap": 2.4}, "(+2/+1)": {"VASP_eV": 2.21, "dft_eV": 2.22, "difference_as_percent_of_the_gap": 0.3}, "(+1/0)": {"VASP_eV": 3.02, "dft_eV": 3.1, "difference_as_percent_of_the_gap": 1.9}, "(0/−1)": {"VASP_eV": 3.21, "dft_eV": 3.23, "difference_as_percent_of_the_gap": 0.6}, "(−1/−3)": {"VASP_eV": 3.62, "dft_eV": 3.61, "difference_as_percent_of_the_gap": -0.4}}, "formation_energy_from_the_elements_in_mid_gap": {"VASP_eV": 1.17, "dft_eV": 1.08, "difference_as_percent": -8.3}, "search_by_charge": {"+5": "It found no state more than 0.05 eV lower.", "+4": "It found no state more than 0.05 eV lower.", "+3": "It found no state more than 0.05 eV lower.", "+2": "It found no state more than 0.05 eV lower.", "+1": "It found no state more than 0.05 eV lower.", "0": "It found no state more than 0.05 eV lower.", "−1": "It found no state more than 0.05 eV lower.", "−3": "It found no state more than 0.05 eV lower."}}, "g0w0": {"method": "Our DFT code ran G₀W₀ from r²SCAN, without spin–orbit coupling, on the host's own cell, with a k-mesh of 3×2×2, and on the defect's closed shells, with the supercell's 80 sites and one k-point. A closed shell's quasiparticle gives the level with the atoms held, and our own code corrects that for the cell's size, taking its charge as a point. VASP's energy of the relaxation that follows is added where an electron leaves, and subtracted where one arrives. A level that takes several electrons at once is the mean of its steps. These levels weren't converged in the cell's size or checked against measurements, and a d or f level can depend strongly on the functional from which G₀W₀ starts.", "host's_gap_eV": 4.21, "levels": {"(0/−1)": {"r²SCAN's_level_as_percent_of_HSE06's_gap": 83, "G₀W₀'s_level_above_its_valence_band_eV": 3.32, "as_percent_of_its_gap": 79, "steps": [{"from_charge": -1, "to_charge": 0, "G₀W₀'s_level_with_the_atoms_held_eV": 2.26, "r²SCAN's_relaxation_energy_eV": 1.03, "change_in_a_larger_supercell_eV": 0.03}]}, "(−1/−3)": {"r²SCAN's_level_as_percent_of_HSE06's_gap": 94, "G₀W₀'s_level_above_its_valence_band_eV": 3.82, "as_percent_of_its_gap": 91, "steps": [{"from_charge": -1, "to_charge": -2, "G₀W₀'s_level_with_the_atoms_held_eV": 4.66, "r²SCAN's_relaxation_energy_eV": 0.62, "change_in_a_larger_supercell_eV": 0.02}, {"from_charge": -3, "to_charge": -2, "G₀W₀'s_level_with_the_atoms_held_eV": 2.36, "r²SCAN's_relaxation_energy_eV": 1.18, "change_in_a_larger_supercell_eV": 0.02}]}}}}, "HSE06": {"method": {"name": "HSE06 supercell at one k-point, with the atoms relaxed from where r²SCAN left them after a search in PBEsol, and corrected for its size, with r²SCAN's changes of energy in a larger supercell of 160 atoms", "program": "Our DFT code, after the semilocal runs in VASP 6.6.1, with our own scripts for the search, the relaxations and the size correction", "known_error": "As it's run here, against 9 measured levels of interstitials (all in Si or Ge), this method was 0.13 eV off on average, or 12% of the gap (28% at worst), where guessing mid-gap is 26% off. Any that it didn't find in the gap (2) count as at its edge. That missed our pass mark, since it lacked over a fifth of the levels. It gave no value for 1 more. The tests of the method as it's run here weren't blind: the calculation, and our rules for which values count, were refined after results on those cases had been seen, though nothing was fitted to them."}, "values": {"stable_charges": null, "transition_levels": null}}, "DD-RSH-CAM": {"method": {"name": "DD-RSH-CAM supercell at one k-point, with the atoms relaxed from where r²SCAN left them after a search in PBEsol, and corrected for its size, with r²SCAN's changes of energy in a larger supercell of 160 atoms", "program": "Our DFT code, after the semilocal runs in VASP 6.6.1, with our own scripts for the search, the relaxations and the size correction", "known_error": "As it's run here, against 9 measured levels of interstitials (all in Si or Ge), this method was 0.23 eV off on average, or 20% of the gap (54% at worst), and mostly too high, where guessing mid-gap is 26% off. Any that it didn't find in the gap (2) count as at its edge. That missed our pass mark, since it lacked over a fifth of the levels. It gave no value for 1 more. The tests of the method as it's run here weren't blind: the calculation, and our rules for which values count, were refined after results on those cases had been seen, though nothing was fitted to them."}, "values": {"stable_charges": null, "transition_levels": null}}}, "agreement": "This defect has settled charges or levels only in r²SCAN, so no other functional confirms them.", "formation_energy_from_the_elements_in_mid_gap": {"about": "The guest comes from its element at 0 K, and any atom that it replaces returns to its own, so no compound limits their chemical potentials. The Fermi level is in the middle of HSE06's gap, and each method has its own lowest charge there. The elements have r²SCAN's structures and magnetic orders in each method, but for weak moments and moves worth under 0.05 eV, and any change that r²SCAN found in a larger supercell is added in each. Unless it's noted otherwise, the r²SCAN and rev-vdW-DF2 values are VASP's, shifted by our DFT code's difference from it on single points in r²SCAN. The HSE06 value comes from the same code and supercells as its levels, with no dispersion forces. The rev-vdW-DF2 value comes from single points in VASP on r²SCAN's structures and spins, at each charge within 0.5 eV of the lowest in r²SCAN. HSE06's and rev-vdW-DF2's formation energies haven't been checked against measurements.", "r²SCAN": {"program": "VASP, shifted towards our DFT code", "charge": 2, "energy_eV": 1.08}, "HSE06": {"no_value": "It isn't settled in this method."}, "rev-vdW-DF2": {"program": "VASP, shifted towards our DFT code", "charge": 2, "energy_eV": 1.67}, "agreement": {"on_the_sign": "they agree", "spread_eV": 0.59, "spread_as_percent_of_the_mean_size": 43}}, "explaining_quantities": {"about": "These are for the first supercell, and the charges that came out stable, except those whose energy is only an estimate. Each functional relaxes from the last one's structure, and stops once it's predicted to gain under 8 meV more (16 in r²SCAN, after its first step), so distances may be a few hundredths of an Å off its own minimum, or still the last one's. One k-point can split bonds that should be equal, by as much as 6% for a soft centre in a narrow gap, and so a splitting of that size doesn't show a real distortion. A guest's move off its site may be false too. Orbitals are Kohn–Sham ones at the supercell's one k-point, which misses the band edges, and count from that functional's own valence-band top with no correction for the cell's charge, so they aren't transition levels. The nearest atoms needn't all be bonded.", "host_band_edges_on_r²SCAN's_structure_with_the_mean_potentials_aligned": {"r²SCAN": {"valence_band_top_eV": 0.0, "conduction_band_bottom_eV": 3.27}, "HSE06": {"valence_band_top_eV": -0.44, "conduction_band_bottom_eV": 3.41}}, "host_static_permittivity_in_r²SCAN_principal_values": [45.6, 101.4, 156.6], "r²SCAN": {"moments_and_shares": "within VASP's atomic spheres", "by_charge": {"+5": {"nearest_atoms_Å": {"O": [1.8, 1.82, 1.82, 1.84]}, "largest_move_of_a_host_atom_Å": 0.73, "the_cell's_moment_μB": 2, "moment_on_the_guest_μB": 1.52, "highest_filled_orbital": {"eV": -0.22, "percent_on_the_guest": 2}, "lowest_empty_orbital": {"eV": 0.45, "percent_on_the_guest": 16}}, "+4": {"is_settled": false, "nearest_atoms_Å": {"O": [1.82, 1.82, 1.9, 1.94]}, "largest_move_of_a_host_atom_Å": 0.65, "the_cell's_moment_μB": 1, "moment_on_the_guest_μB": 0.98, "highest_filled_orbital": {"eV": -0.01, "percent_on_the_guest": 72}, "lowest_empty_orbital": {"eV": 0.62, "percent_on_the_guest": 28}}, "+3": {"nearest_atoms_Å": {"O": [1.86, 1.86, 1.88, 1.89]}, "largest_move_of_a_host_atom_Å": 0.61, "the_cell's_moment_μB": 2, "moment_on_the_guest_μB": 1.66, "highest_filled_orbital": {"eV": 0.08, "percent_on_the_guest": 19}, "lowest_empty_orbital": {"eV": 1.23, "percent_on_the_guest": 84}}, "+2": {"nearest_atoms_Å": {"O": [1.94, 1.94, 1.96, 1.97]}, "largest_move_of_a_host_atom_Å": 0.58, "the_cell's_moment_μB": 1, "moment_on_the_guest_μB": 0.86, "highest_filled_orbital": {"eV": 0.74, "percent_on_the_guest": 81}, "lowest_empty_orbital": {"eV": 2.32, "percent_on_the_guest": 65}}, "+1": {"nearest_atoms_Å": {"O": [2.1, 2.1, 2.18, 2.18], "Pb": [2.61, 2.61]}, "largest_move_of_a_host_atom_Å": 0.32, "the_cell's_moment_μB": 2, "moment_on_the_guest_μB": 1.81, "highest_filled_orbital": {"eV": 1.33, "percent_on_the_guest": 86}, "lowest_empty_orbital": {"eV": 3.07, "percent_on_the_guest": 51}}, "0": {"nearest_atoms_Å": {"O": [1.98, 1.98, 2.11], "Pb": [2.55]}, "largest_move_of_a_host_atom_Å": 0.33, "the_cell's_moment_μB": 1, "moment_on_the_guest_μB": 1.18, "highest_filled_orbital": {"eV": 2.07, "percent_on_the_guest": 53}, "lowest_empty_orbital": {"eV": 3.57, "percent_on_the_guest": 54}}, "-1": {"nearest_atoms_Å": {"O": [1.96, 1.96, 2.08], "Pb": [2.52]}, "largest_move_of_a_host_atom_Å": 0.55, "the_cell's_moment_μB": 0, "highest_filled_orbital": {"eV": 1.83, "percent_on_the_guest": 74}, "lowest_empty_orbital": {"eV": 3.71, "percent_on_the_guest": 12}}, "-3": {"nearest_atoms_Å": {"O": [1.94, 1.95], "Pb": [2.41, 2.41]}, "largest_move_of_a_host_atom_Å": 1.22, "the_cell's_moment_μB": 0, "highest_filled_orbital": {"eV": 1.95, "percent_on_the_guest": 42}, "lowest_empty_orbital": {"eV": 3.27, "percent_on_the_guest": 22}}}}}, "structure": {"host": {"relaxed_in": "r²SCAN", "relaxed_by": "our DFT code", "cell": {"a": 5.916, "b": 11.826, "c": 8.22}, "sites": [["Pb", "4g", 0.2027, 0.1301, 0], ["Pb", "4h", 0.1936, 0.1242, 0.5], ["Zr", "8i", 0.2397, 0.3762, 0.2504], ["O", "4e", 0, 0, 0.2963], ["O", "4f", 0, 0.5, 0.2687], ["O", "4g", 0.1987, 0.9032, 0], ["O", "4h", 0.2235, 0.8446, 0.5], ["O", "8i", 0.0328, 0.2382, 0.2205]], "starting_structure": "a measured one from the Crystallography Open Database"}, "defect_in_r²SCAN": {"supercell_vectors_Å": [[-5.916, 0.0, 8.22], [5.916, 0.0, 8.22], [0.0, 11.826, 0.0]], "the_16_nearest_atoms_from_the_guest_by_charge_Å": {"+5": [["O", -1.27, 1.27, -0.12], ["O", 1.29, 1.28, -0.14], ["O", -1.31, -1.24, 0.26], ["O", 1.26, -1.33, 0.11], ["Pb", -0.49, -0.38, -2.55], ["Pb", -0.42, 0.06, 2.65], ["Zr", 2.99, -0.01, 0.08], ["Zr", -0.07, 3.06, 0.12], ["Zr", -0.06, -3.07, 0.07], ["Zr", -3.12, -0.02, 0.11], ["O", -0.42, -2.61, -1.99], ["O", 0.04, 2.6, 2.16], ["O", -2.75, -0.3, -2.01], ["O", -2.88, 0.28, 2.16], ["O", 3.09, 0.34, 2.13], ["O", 3.21, -0.3, -1.97]], "+4, not settled": [["O", -1.31, -1.24, 0.26], ["O", 1.28, 1.28, -0.14], ["O", -1.35, 1.34, -0.13], ["O", 1.33, -1.41, 0.11], ["Pb", -0.47, -0.33, -2.5], ["Pb", -0.43, 0.07, 2.6], ["Zr", 2.95, -0.04, 0.07], ["Zr", -0.11, 3.03, 0.1], ["Zr", -0.03, -3.04, 0.05], ["Zr", -3.1, 0.0, 0.08], ["O", -0.42, -2.65, -2.0], ["O", 0.05, 2.62, 2.15], ["O", -2.78, -0.3, -2.02], ["O", -2.89, 0.3, 2.15], ["O", 3.09, 0.33, 2.12], ["O", 3.22, -0.3, -1.99]], "+3": [["O", -1.33, -1.29, 0.23], ["O", -1.32, 1.31, -0.12], ["O", 1.34, 1.31, -0.16], ["O", 1.3, -1.37, 0.1], ["Pb", -0.36, -0.22, -2.57], ["Pb", -0.36, 0.03, 2.61], ["Zr", 2.96, -0.04, 0.04], ["Zr", -0.1, 3.03, 0.07], ["Zr", -0.05, -3.06, 0.01], ["Zr", -3.09, -0.04, 0.05], ["O", 0.07, 2.66, 2.12], ["O", -0.38, -2.76, -2.04], ["O", -2.8, -0.27, -2.05], ["O", -2.9, 0.27, 2.11], ["O", 3.08, 0.28, 2.08], ["O", 3.21, -0.33, -2.02]], "+2": [["O", -1.39, 1.34, -0.13], ["O", -1.4, -1.32, 0.27], ["O", 1.32, -1.45, 0.11], ["O", 1.36, 1.4, -0.18], ["Pb", -0.4, -0.15, -2.56], ["Pb", -0.43, 0.08, 2.59], ["Zr", 2.85, -0.04, 0.05], ["Zr", -0.17, 3.0, 0.07], ["Zr", -0.09, -3.01, 0.03], ["Zr", -3.09, -0.03, 0.05], ["O", 0.03, 2.65, 2.13], ["O", -0.44, -2.78, -2.03], ["O", -2.83, -0.32, -2.04], ["O", -2.94, 0.27, 2.13], ["O", 3.03, 0.29, 2.09], ["O", 3.16, -0.34, -2.01]], "+1": [["O", -1.69, -1.26, 0.0], ["O", 1.69, 1.25, 0.0], ["O", 0.0, 0.0, -2.18], ["O", 0.0, 0.0, 2.18], ["Pb", -1.85, 1.84, 0.0], ["Pb", 1.85, -1.84, 0.0], ["Zr", -1.44, -1.49, -2.08], ["Zr", 1.44, 1.49, 2.08], ["Zr", 1.44, 1.49, -2.08], ["Zr", -1.44, -1.49, 2.08], ["O", 0.19, 3.1, -1.86], ["O", -0.19, -3.1, 1.86], ["O", 0.2, 3.11, 1.86], ["O", -0.2, -3.11, -1.86], ["O", -2.96, -0.01, -2.42], ["O", 2.97, 0.01, 2.42]], "0": [["O", -0.11, -0.26, 1.96], ["O", -0.16, -0.23, -1.96], ["O", 1.39, 1.58, 0.0], ["Pb", -2.1, 1.45, -0.01], ["Pb", 1.76, -1.93, -0.02], ["Zr", 1.27, 1.3, 2.06], ["Zr", 1.27, 1.3, -2.07], ["O", -1.88, -2.07, 0.01], ["Zr", -1.65, -1.66, 2.04], ["Zr", -1.66, -1.66, -2.03], ["O", 2.84, -0.14, -1.74], ["O", 2.92, -0.06, 1.78], ["O", -3.11, -0.13, 1.68], ["O", -3.16, -0.16, -1.67], ["O", -0.08, 2.84, 2.36], ["O", -0.02, 2.9, -2.32]], "-1": [["O", -0.12, -0.22, 1.94], ["O", -0.17, -0.17, -1.95], ["O", 1.37, 1.57, 0.0], ["Pb", -2.11, 1.38, -0.01], ["Pb", 1.68, -1.92, -0.03], ["Zr", 1.26, 1.33, 2.06], ["Zr", 1.26, 1.32, -2.08], ["Zr", -1.64, -1.62, 1.86], ["Zr", -1.65, -1.62, -1.87], ["O", -2.27, -2.36, 0.0], ["O", 2.82, -0.12, -1.79], ["O", 2.93, -0.01, 1.85], ["O", -3.16, -0.12, 1.66], ["O", -3.21, -0.17, -1.65], ["O", -0.12, 2.85, 2.37], ["O", -0.04, 2.92, -2.32]], "-3": [["O", -1.36, 1.34, -0.35], ["O", 0.2, -0.27, 1.92], ["Pb", 1.98, 1.21, -0.65], ["Pb", -1.1, -2.07, -0.57], ["Zr", -1.27, 1.26, 1.75], ["Zr", 1.73, -1.64, 1.44], ["Zr", -1.05, 1.07, -2.39], ["O", 0.46, 2.6, 1.52], ["O", 0.31, -0.33, -3.23], ["O", 2.44, -2.19, -0.48], ["O", -2.79, -0.12, 1.93], ["Zr", 1.76, -1.71, -2.41], ["O", 0.27, -3.23, 1.18], ["O", 0.6, 2.51, -2.34], ["O", 3.26, -0.27, 1.71], ["O", -2.67, -0.19, -2.69]]}}}, "notes": {"on all the methods": ["The perfect crystal gains by a distortion that a defect or a carrier set off in another calculation, so it is probably unstable at 0 K. These numbers count from the undistorted form, and a state whose cell has taken up that distortion comes out too low.", "Charges from +5 to −3 were calculated, in a supercell of 80 atoms whose images lie 10.1 Å apart. There, at one mean-value k-point, away from Γ, VASP relaxed 298 defect structures with PBEsol, and then, with r²SCAN, the best at each charge that the defect held. A relaxation stops, often at its first step in the second functional, once it is predicted to gain under 4 meV more in the first or 8 meV in the second (16 after its first step), and that gain is counted. One that runs out of steps may have up to 50 meV left. The size correction (after Kumagai and Oba) uses a static permittivity of 46 to 157 by axis. Of the structures in PBEsol, 108 began from random places, at charges of +5, +4, +3, +2, +1, 0, −1, −2 and −3, and three of these came to no usable end. Where PBEsol left other forms near the best there, the lowest few were relaxed in r²SCAN too. Last, 14 in PBEsol began from the best structure of a nearby charge. That stage found no clearly lower state that is counted. Since the first supercell's size can decide between close structures, three more of them, at a charge of −3, were relaxed in r²SCAN in a larger one too. No clearly lower state came of that.", "Only its likeliest places and some random ones were calculated, so a lower one may have been missed.", "A guest that takes a host atom's site, and leaves that atom between the others, can count as this defect too, but the search often misses such forms. The values aren't compared with those of the two as separate defects, which may cost less.", "Every value leaves out spin–orbit coupling, which in r²SCAN narrows the host's gap by 0.29 eV (9%).", "The host was relaxed with its symmetry kept. On a coarser k-mesh that both codes took, VASP's gap with the supercell's PAW files differs from our DFT code's in HSE06 by +0.016 eV (+0.4%), and in DD-RSH-CAM by +0.048 eV (+1.1%). The conduction-band bottom is set by our DFT code's gap, so depths below it from VASP's cells would change by as much against VASP's own.", "DD-RSH-CAM's share of exact exchange comes from the electronic permittivity in r²SCAN, and wasn't made self-consistent. Fitted to the screening in the random-phase approximation on r²SCAN's bands, its inverse range is 1.36 Å⁻¹.", "The search can still miss a lower structure. In 91 settled defects of a random sample, twelve further random starting structures at each charge that they held lowered the least energy at some Fermi level by over 0.1 eV in 11, in r²SCAN's first supercell. The median of those falls was 0.4 eV (17% of the gap), and the largest 1.9 eV. Counting unstable charges too, 27 of 424 states fell by over 0.1 eV. This record's values include no such further random structures.", "To scale any error here, 0.1 eV is 2.6% of this crystal's gap in HSE06. The tests and other runs of ours that the methods' notes cite mostly used earlier builds of the programs."], "on r²SCAN": ["Aligned by the mean electrostatic potential, HSE06's valence-band top lies 0.45 eV below r²SCAN's, and its conduction-band bottom 0.14 eV above r²SCAN's, whose gap is 3.27 eV with the supercell's settings. Unless it is said below, a deep level stays put while those edges move, so its depth changes by that edge's shift.", "With r²SCAN, VASP also relaxed the states that are stable or nearly so in a larger supercell, of 160 atoms whose images lie 14.4 Å apart, and corrected them likewise. That changed their energies by −0.05 eV at +5, −0.05 eV at +4, −0.12 eV at +3, −0.04 eV at +2, −0.03 eV at +1, +0.01 eV at 0, +0.04 eV at −1 and +0.09 eV at −3. One more state was run in that cell, but at a charge of −2, a carrier that was held in the first cell didn't stay localised there by our test, which can be too strict, so its energy is less sure. The results include those changes, while the structures and the relaxation that follows a capture are the first cell's. Any other charge takes the change of the nearest one that was repeated. Counting from the valence-band top, the first cell alone gave (+5/+4) at 0.47 eV; (+4/+3) at 0.60 eV; (+3/+2) at 1.29 eV; (+2/+1) at 2.20 eV; (+1/0) at 2.99 eV; (0/−1) at 3.18 eV; (−1/−3) at 3.60 eV.", "The level (−1/−3) takes more than one electron at once (negative U), and there the charge −2 lies 0.23 eV higher.", "At a charge of +3, with two unpaired electrons and 85% of the atoms' spin on one Co, it has 4 O at 1.86 to 1.89 Å. At a charge of +2, with one unpaired electron and 74% of the atoms' spin on one Co, it has 4 O at 1.94 to 1.97 Å. At a charge of +4, with one unpaired electron and 71% of the atoms' spin on one Co, it has 4 O at 1.82 to 1.94 Å. At a charge of +1, with two unpaired electrons and 86% of the atoms' spin on one Co, it has 4 O at 2.10 to 2.18 Å. At a charge of +5, with two unpaired electrons and 71% of the atoms' spin on one Co, it has 4 O at 1.80 to 1.84 Å, and one Pb atom has moved 0.7 Å away from it.", "At a charge of +1 the defect can capture a hole from the valence-band top, which frees 2.21 eV. The atoms then rearrange, by 26.5 amu^½ Å in mass-weighted distance, and give 1.26 eV to phonons, so the emission peaks at 0.96 eV. Of that relaxation, 0.36 eV is the correction for the cell's size, mostly for the ions' polarisation beyond it. The motion and its forces are only those within the cell. An atom moves by 1.5 Å or more, even to the nearest copy of the final structure. Any error in HSE06's gap passes into these energies. One pair of parabolas doesn't describe so long a move, so the phonons' energy, the Huang–Rhys factor and the barrier can't be trusted. This isn't the light of a transition within Co's own d or f shells, which wasn't calculated. The hole is taken from its band's edge, though by this method it first traps itself in this crystal, by perhaps 0.29 eV, which would lower the zero-phonon line by as much. In our tests of an earlier version of this method in GaN, emission peaks were 0.15 to 0.9 eV too low, or 4 to 26% of its gap.", "At a charge of −3 at least one starting structure didn't settle, or moved atoms too far out for this cell, and is left out. Where Co has a partly filled d or f shell, its levels are less sure, since r²SCAN misplaces such a shell. The spin isn't settled, since in the first supercell, with three unpaired electrons the charge of +4 lies only about 0.01 eV higher than with one. That near the conduction-band bottom, and at so high a charge, (−1/−3) may not lie in the gap at all, given the error of the correction for the cell's size. At a charge of +5 the correction for the cell's size is 1.1 eV. It takes the charge as a point, and hasn't been tested here at so high a charge, so what rests on that state is less sure than usual. The search stops at a charge of +5, though the defect may have more electrons to lose. So a level may be missing, and the formation energy too high where the Fermi level is low. Runs beyond it were made, but some didn't settle or moved atoms too far out for this cell. The search stops at a charge of −3, though the defect may have room for more electrons. So a level may be missing, and the formation energy too high where the Fermi level is high. Runs beyond it were made, but some didn't settle or moved atoms too far out for this cell.", "With the Fermi level less than 1.39 eV above the valence-band top its energy is below zero, so it would form until it had pushed the Fermi level back.", "The charges +4 and 0 are stable by 0.10 eV at most, which is within this method's error, so they may not all be stable. Its structure at a charge of 0, −1 and −3 isn't described here, and may differ by bonds that are broken or made. In such a compound of Pb, HSE06's gap may be too wide as well as too narrow, and the levels' depths err with it. The edges' error also passes into the formation energies of charged states, and of those with a shallow or localised carrier.", "The chemical potentials rest on energies at 0 K in r²SCAN, by our DFT code, of the elements, the host and any competing phases, each relaxed within its symmetry and searched for lower magnetic states in small cells. Those phases were picked from lists of known and predicted crystals by earlier calculations and learned potentials' estimates, so one may have been missed. Unmeasured cells that seem to be only the host with a little of the guest weren't counted.", "Only the nearest neighbours are listed, so longer bonds may be left out."], "on HSE06": ["Our DFT code then relaxed the perfect cell and 15 of the defect's structures in HSE06, on the same lattice. The perfect cell's atoms moved by up to 0.05 Å, which gained 0.07 eV, and the defect's structures were given the same moves beforehand. The valence-band top and the gap of 3.92 eV are HSE06's by our DFT code for the crystal's own cell, whose atoms were relaxed likewise, but on a k-mesh and with its symmetry kept. That widened the gap by 0.07 eV.", "At each structure's end our DFT code searched for a lower electronic state, with the net spin free. The atoms were held in that search, so it can miss a state that is lower only once they have moved. For the states that count it found none more than 0.03 eV lower.", "With r²SCAN, VASP also relaxed the states that are stable or nearly so in a larger supercell, of 160 atoms whose images lie 14.4 Å apart, and corrected them likewise. That changed their energies by −0.05 eV at +5, −0.05 eV at +4, −0.12 eV at +3, −0.04 eV at +2, −0.03 eV at +1, +0.01 eV at 0, +0.04 eV at −1 and +0.09 eV at −3. One more state was run in that cell, but at a charge of −2, a carrier that was held in the first cell didn't stay localised there by our test, which can be too strict, so its energy is less sure. HSE06 wasn't run in that cell, and its energies at those charges are given the same changes. Any other charge takes the change of the nearest one that was repeated.", "Its levels in HSE06 aren't settled, since not every run finished soundly.", "Counting from the valence-band top, the study from r²SCAN's energies, in HSE06's gap of 3.85 eV on r²SCAN's structure, has (+5/+4) at 0.48 eV; (+4/+3) at 0.52 eV; (+3/+2) at 1.37 eV; (+2/+1) at 2.21 eV; (+1/0) at 3.02 eV; (0/−1) at 3.21 eV; (−1/−3) at 3.62 eV.", "These further numbers aren't settled. A state at a charge of −3 isn't counted, since in the hybrid even the atoms far from the defect moved a long way. If it is counted, then by HSE06's own states, at +5, +4, +3, +2, +1, 0, −1, −2 and −3, (+5/+3) lies 0.30 eV above the valence-band top, (+3/+2) lies 1.21 eV above the valence-band top, (+2/+1) lies 1.53 eV below the conduction-band bottom, (+1/−1) lies 0.53 eV below the conduction-band bottom and (−1/−3) lies 0.07 eV below the conduction-band bottom."], "on DD-RSH-CAM": ["Our DFT code then relaxed the perfect cell and 15 of the defect's structures in DD-RSH-CAM, on the same lattice. The perfect cell's atoms moved by up to 0.17 Å, which gained 0.35 eV, and the defect's structures were given the same moves beforehand. The valence-band top and the gap of 4.42 eV are DD-RSH-CAM's by our DFT code for the crystal's own cell, whose atoms were relaxed likewise, but on a k-mesh and with its symmetry kept. That widened the gap by 0.08 eV. DD-RSH-CAM's share of exact exchange falls from 100% at short range to 18% at long range, which is the inverse of the crystal's electronic permittivity, and is half way between at 0.4 Å. Where a band edge is made of d levels whose shell isn't full, DD-RSH-CAM's gap can be far too wide: by 1 to 3 eV in the monoxides from MnO to NiO (Liu et al., 2020, J. Phys.: Condens. Matter 32, 015502). In our tests it is 0.7 eV too wide in TiO₂, whose shell is empty, and in LiCoO₂, whose cobalt has no moment, it is 6.5 eV where HSE06 gives 4.2.", "At each structure's end our DFT code searched for a lower electronic state, with the net spin free. The atoms were held in that search, so it can miss a state that is lower only once they have moved. At a charge of +4 the state that counts is that search's, with one unpaired electron, and lies 0.15 eV below the state with three unpaired electrons from which the search began, which is part of its gain on relaxing. At a charge of +2 the state that counts is that search's, with three unpaired electrons, and lies 0.87 eV below the state with one unpaired electron from which the search began, which is part of its gain on relaxing. At a charge of +1 the state that counts is that search's, with two unpaired electrons, and lies 1.13 eV below the state with no net spin from which the search began, which is part of its gain on relaxing.", "With r²SCAN, VASP also relaxed the states that are stable or nearly so in a larger supercell, of 160 atoms whose images lie 14.4 Å apart, and corrected them likewise. That changed their energies by −0.05 eV at +5, −0.05 eV at +4, −0.12 eV at +3, −0.04 eV at +2, −0.03 eV at +1, +0.01 eV at 0, +0.04 eV at −1 and +0.09 eV at −3. One more state was run in that cell, but at a charge of −2, a carrier that was held in the first cell didn't stay localised there by our test, which can be too strict, so its energy is less sure. DD-RSH-CAM wasn't run in that cell, and its energies at those charges are given the same changes. Any other charge takes the change of the nearest one that was repeated.", "Its levels in DD-RSH-CAM aren't settled, since not every run finished soundly.", "Counting from the valence-band top, the study from r²SCAN's energies, in HSE06's gap of 3.9 eV, has (+5/+4) at 0.48 eV; (+4/+3) at 0.52 eV; (+3/+2) at 1.37 eV; (+2/+1) at 2.21 eV; (+1/0) at 3.02 eV; (0/−1) at 3.21 eV; (−1/−3) at 3.62 eV. That puts (+5/+4) 3.38 eV, (+4/+3) 3.33 eV, (+3/+2) 2.48 eV, (+2/+1) 1.64 eV, (+1/0) 0.83 eV, (0/−1) 0.64 eV and (−1/−3) 0.23 eV below HSE06's conduction-band bottom.", "These further numbers aren't settled. Another state at a charge of −1 isn't counted, since our DFT code's search led to an electronic state 0.43 eV lower, for which there is no sound result. A state at a charge of −3 isn't counted, since our DFT code's search led to an electronic state 1.68 eV lower, for which there is no sound result. If they are counted, then by DD-RSH-CAM's own states, at +5, +4, +3, +2, +1, 0, −1, −2 and −3, (+5/+3) lies 0.21 eV above the valence-band top, (+3/+2) lies 1.12 eV above the valence-band top, (+2/−1) lies 0.54 eV below the conduction-band bottom, (−1/−2) lies 0.18 eV below the conduction-band bottom, the uncounted state at a charge of −1 misses being stable by 2.14 eV and the uncounted state at a charge of −3 misses being stable by 1.46 eV."]}, "run_times": ["HSE06 single point, with a search for lower states, in our DFT code (80 atoms): 675 s on 8 vCPUs (Intel Xeon).", "HSE06 relaxation, with a search for lower states, in our DFT code, 16 runs (80 to 81 atoms): 530 to 15,378 s each on 8 vCPUs (AMD EPYC, Intel Xeon).", "HSE06 band edges of the host in our DFT code (40 atoms): 43 s on 16 vCPUs (AMD EPYC).", "HSE06 relaxation of the host's own cell in our DFT code (40 atoms): 519 s on 8 vCPUs (Intel Xeon).", "HSE06 band edges of the host in our DFT code (40 atoms): 272 s on 8 vCPUs (Intel Xeon).", "DD-RSH-CAM single point, with a search for lower states, in our DFT code (80 atoms): 997 s on 8 vCPUs (AMD EPYC).", "DD-RSH-CAM relaxation, with a search for lower states, in our DFT code, 14 runs (80 to 81 atoms): 1,310 to 30,420 s each on 8 vCPUs (AMD EPYC, Intel Xeon).", "DD-RSH-CAM band edges of the host in our DFT code (40 atoms): 105 s on 16 vCPUs (AMD EPYC).", "DD-RSH-CAM relaxation of the host's own cell in our DFT code (40 atoms): 431 s on 8 vCPUs (AMD EPYC).", "DD-RSH-CAM band edges of the host in our DFT code (40 atoms): 444 s on 8 vCPUs (Intel Xeon).", "DD-RSH-CAM relaxation, with a search for lower states, in our DFT code, which ended unfinished, 2 runs: 21,603 s each on 8 vCPUs (Intel Xeon).", "r²SCAN single point, with a search for lower states, in our DFT code, 9 runs (80 to 81 atoms): 49 to 727 s each on 8 vCPUs (AMD EPYC, Intel Xeon).", "r²SCAN single point of a reference in our DFT code (2 atoms): 17 s on 8 vCPUs (AMD EPYC).", "G₀W₀ of the host in our DFT code (40 atoms): 79 s on 16 vCPUs (AMD EPYC).", "G₀W₀ of a doped supercell in our DFT code, 2 runs (81 atoms): 85 to 115 s each on 16 vCPUs (AMD EPYC)."]}